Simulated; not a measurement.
{"formula": "SmAlO3", "space_group": "Pnma", "property": "the electronic and static permittivities, Born charges and optical vibrations at Γ", "method": {"name": "the dielectric response, starting from the crystal as relaxed in PBE+D3", "program": "our DFT code", "run_in": "PBE+D3", "as_run": ["Our DFT code calculated the response to a field and the vibrations at Γ by perturbation theory in PBE+D3, for the relaxed crystal."], "by_quantity": ["birefringence: PBE+D3, of the electrons alone, at long wavelengths; in size", "refractive index: PBE+D3, of the electrons alone, at long wavelengths"], "in_general": "Perturbation theory gives the electronic permittivity and, except in most magnets, the Born charges. Where it can't take the ground state's functional, another stands in. Harmonic vibrations give the ions' part. Against measurements, r²SCAN's electronic permittivity was typically 5% off (HSE06's 2%), at worst 31% high or 66% low, and the top frequency 3%. Across 120 crystals, r²SCAN's static permittivity was typically 4% off below 20, and 21% above. Our DFT code gives the electrons' response and force constants. A repeat uses VASP. Our own scripts take slopes where runs give only forces or Berry phases, impose symmetry and sum rules, find the modes, and apply Gonze and Lee's formulas.", "caveats": ["Our PAW files hold the 4f electrons of Sm in the core, as those of a trivalent ion, so its 4f moments and levels are left out unless a method treats that shell by name."]}, "notes": ["Our DFT code calculated the response to a field and the vibrations at Γ by perturbation theory in PBE+D3, for the relaxed crystal."], "values": {"electronic_permittivity": 4.38, "static_permittivity": 19.5, "refractive_index": 2.092, "birefringence": 0.042, "lowest_optical_vibration_at_Γ_in_cm⁻¹": 86, "highest_vibration_at_Γ_without_the_longitudinal_shift_in_cm⁻¹": 738, "highest_vibration_at_Γ_with_the_longitudinal_shift_in_cm⁻¹": 738}, "structure": {"cell": {"a": 5.31, "b": 7.488, "c": 5.29}, "sites": [["Sm", "4c", 0.0323, 0.25, 0.492], ["Al", "4a", 0, 0, 0], ["O", "4c", 0.4885, 0.25, 0.5702], ["O", "8d", 0.2206, 0.5376, 0.7214]], "relaxed_in": "PBE+D3", "starting_structure": "a measured one from the Crystallography Open Database"}, "notes_on_the_results": {"notes": ["Electronic permittivity ε∞, with the ions held: 4.38 along a, 4.29 along b and 4.46 along c, with a mean of 4.38. Well below the gap and above the vibrations, the mean gives a refractive index of 2.092, and the birefringence is 0.042.", "Born charges in e, as means over directions: Sm +4.10, Al +2.96, O1 −2.35 (principal values −2.55, −2.38 and −2.13), O2 −2.36.", "Static permittivity, with the ions free and the cell held: 21.0 along a, 18.4 along b and 19.0 along c, with a mean of 19.5. Of the 15.1 that the ions add to the mean, 3.59 comes from the vibration at 195 cm⁻¹ (kinetic energy 49% O, 34% Sm and 16% Al), 3.06 from that at 203 cm⁻¹ (51% O, 32% Sm and 17% Al) and 3.01 from that at 211 cm⁻¹ (49% O, 32% Sm and 19% Al). The lowest vibration that adds 0.1 or more is at 134 cm⁻¹ (90% Sm), and adds 0.32. The polar vibrations' mean frequency, weighted by what each adds and taken over inverse squares, is 231 cm⁻¹.", "Optical vibrations at Γ, without the longitudinal shift, run from 86 to 738 cm⁻¹, and number 57. The lowest one's kinetic energy is 89% Sm and 11% O, and the highest one's 100% O. With the field that a long polar wave brings, the polar vibrations reach 735 cm⁻¹ at most, so the highest frequency is still the 738 of one that isn't polar."]}, "run_times": {"this_calculation": ["Our DFT code, PBE+D3 DFPT Γ-point phonons, permittivity and Born charges with their ground state (20 atoms, 54 k-points, 96-point k-mesh for the field's response in a reduced basis): 59 s on 16 vCPUs (AMD EPYC)."]}}